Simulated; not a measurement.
{"formula": "V6GaAl", "space_group": "Pm-3", "property": "optical response and colour of a metal", "method": {"name": "r²SCAN", "program": "dft", "known_error": "In our tests on 21 metals, its reflectance near 633 nm missed the measured one by 4 percentage points in the median, but by 19 to 28 in copper, TiN and AuAl₂, and in an earlier test by 38 in VN."}, "notes": ["The spectrum is that of independent particles, without local fields or spin–orbit coupling. The free electrons' damping isn't calculated, but taken as 0.1 eV. The transitions between bands are smeared by 0.1 eV, and their lifetimes, which would smooth peaks and dips, are left out.", "A reflectance is a flat surface's at normal incidence, and the colour is that of its mirror reflection in daylight. They and ε are means over polarisations. The film is free-standing and has that mean ε, and the sunlight is AM1.5G. The sphere is far smaller than the wavelength, and a value for a range is a mean over photon energy.", "These are the figures of the magnetic order that is given, and can change much with that order. The plasma energy and colour can be far off if the moments are false. Its magnetic order, with its orbitals, has less symmetry than the structure, and so adds to any difference between polarisations. Domains, or warmth, would average that part out.", "The lowest plasmon is taken as the first energy at which ε₁ rises through zero with an ε₂ under 2, or under 5 if that zero is sharp. The strongest peak of energy loss can lie far higher. Over 8 eV ε₁ often grazes zero, so the plasmon can be many eV wide, and another zero could have counted. Its energy hasn't been tested against measurement.", "The remaining notes are on the crystal's structure and ground state.", "r²SCAN can give a metal moments that are too large, or that the real one lacks, and can choose the wrong order."], "caution": "The crystal's structure or ground state is in some doubt; see the notes after the results.", "values": {"unscreened_plasma_energy_of_free_electrons_eV": 2.52, "lowest_plasmon_eV": 18.75, "interband_onset_eV": null, "reflectance_percent": {"450 nm": 56, "550 nm": 58, "633 nm": 56, "650 nm": 56}, "permittivity_at_633_nm": {"ε1": 5.2, "ε2": 28}, "interband_ε2": {"0.5 eV": 77, "0.75 eV": 51, "1 eV": 40, "1.25 eV": 35, "1.5 eV": 29, "2 eV": 28, "3 eV": 19, "5 eV": 9.9}, "colour_CIELAB": {"L*": 81, "a*": -2, "b*": 1, "C*": 2}, "sunlight_absorbed_by_an_opaque_piece_percent": 41, "daylight_through_a_10_nm_film_percent": 16, "width_of_hyperbolic_range_eV": null, "absorption_of_a_small_sphere_in_water_um2_per_um3": {"400 to 700 nm": 11, "700 to 1350 nm": 4.2}, "mean_interband_ε2_from_800_to_2500_nm": 44}, "structure": {"cell": {"a": 4.827}, "sites": [["V", "6f", 0.2502, 0, 0.5], ["Ga", "1a", 0, 0, 0], ["Al", "1b", 0.5, 0.5, 0.5]], "relaxed_in": "r²SCAN", "starting_structure": "a calculated one from the Materials Project"}, "ground_state": {"method": "r²SCAN", "program": "dft", "energy_above_hull_meV_per_atom": 62, "magnetic_order": "antiferromagnetic"}, "notes_on_the_results": {"notes": ["The free electrons' plasma energy is 2.52 eV (2.6 at 55° from a, 2.5 at 35° from c and 2.5 at 43° from b). The mean ε₁ first rises through zero at 0.40 eV, but with an ε₂ of 90 that is too damped to count as a plasmon. The lowest zero that is sharp, or has little loss, is the plasmon at 18.75 eV.", "The mean ε₂ of the transitions between bands is already over 1 at 0.3 eV, the lowest energy that is looked at, so no onset is given. A clear window, in which it stays under 1 just above the plasmon, is looked for only where the plasmon lies under 5 eV.", "At 633 nm, depending on the polarisation, the reflectance runs from 52 to 58%, a contrast of 6 points.", "The absorption of a small sphere of it in water has no strong, clear peak between 0.5 and 5 eV, but rises to 53 μm² per μm³ by 5 eV. The sphere's plasmon needs ε₁ near −3.5 and a small ε₂.", "From 0.32 eV to 1.05 eV, ε₁ is negative for one polarisation and positive for another, and that is the widest of several such stretches. But to count as hyperbolic it has to be larger in size than ε₂ in both, and no such range is 0.05 eV wide. Within that stretch it comes nearest at 0.44 eV, where ε is −14 + 81i at 55° from a and 14 + 88i at 37° from b.", "The order of its spins splits polarisations that the structure makes alike, so its contrast between polarisations and any hyperbolic range may owe something to that order, and aren't given as values.", "The remaining notes are on the crystal's structure and ground state.", "In its magnetic order, a distortion strains the crystal by up to 0.9% and shifts atoms by up to 0.06 Å, which is averaged out in the structure that is given."]}, "run_times": {"this_property": ["r²SCAN single point with independent-particle optics (8 atoms, 864 k-points, 66 empty bands, k·p interpolation between the k-points, spin-polarised): 38 min on 16 vCPUs (AMD EPYC)."]}}